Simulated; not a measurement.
{"material": "amorphous Dy₀.₇Y₀.₃O₁.₅ on GaN", "family": "amorphous insulators on GaN and silicon carbide", "design": {"channel": "GaN", "host": "Dy", "guest": "Y", "share": 0.3, "nitrogen": 0}, "what": "one cell of amorphous Dy₀.₇Y₀.₃O₁.₅", "formula": "Dy28Y12O60", "method": "Quenched from the melt with the learned potential PET-MAD, which also gave the vibrations, and relaxed with its cell in r²SCAN (our DFT code). The gap with vibrations is from one snapshot, so its difference from the gap at rest is noisy. A gap is at Γ. It passes over one filled level for every 20 anions, and up to as many empty ones that are spread over fewer than ten atoms. The optical permittivity is from r²SCAN in VASP.", "check_against_measurements": {"summary": "Barriers for holes were compared with 18 photoemission values from three groups, mostly of simple oxides on GaN. A change of insulator within one group's values was 0.63 eV off, against 1.03 eV for predicting no change, but among the metal oxides alone it was hardly better than predicting no change. Barriers for electrons failed the same check (1.6 eV off, no better than no change), and oxynitrides, the interface's own dipole and the other properties are unchecked.", "properties": {"barrier for holes": {"bar": "missed, with an error in a change of 0.63 eV, where 0.5 was allowed and predicting no change gives 1.03", "least_change_taken_as_resolved": "0.65 eV"}}, "failed": {"barrier for electrons": "an error in a change of 1.63 eV, against a bar of 0.50 and 1.60 for predicting no change"}}, "known_limit": "Against 12 measured cases on GaN and SiC, ten of this method's conduction edges were within about 0.8 eV, as often high as low. MgO's was about 3 eV too low, and that of an oxide of Al and Ti 1.5 eV too high. So a change in the barrier for electrons between insulators was no better than predicting none. Where our DFT code holds a lanthanide's 4f shell in the core, it uses pslibrary's PAW files with an added f projector. That projector was set by agreement with VASP, so a repeat in VASP isn't wholly independent.", "caveats": ["The learned potential treated Dy as Y. DFT has Dy with its 4f shell in the core, so the edges leave out any 4f levels.", "By our own rule, a cell is partly crystallised if its cations' strongest Bragg peak is over half a perfect crystal's. Glassy ones have 0.15 to 0.4 of it, and some lie between.", "The hybrid's gaps of these glasses can miss those of real films by about 2 eV either way. Silica's is 9.9 eV against a measured 8.9 (Afanas'ev and Stesmans, 2000), and MgO's barriers on GaN are 2.3 eV for holes and 0.1 for electrons, against a measured 1.2 and 2.8 (Supardan and colleagues, 2019)."], "quench_ps": 13.8, "partly_crystallised": true, "density_g_cm3": 7.211, "optical_permittivity_zz": 3.808, "gap_ev": {"r2scan": 3.809, "hse06": 4.779, "dielectric_dependent_pbe0": 5.622, "dielectric_dependent_pbe0_with_vibrations": 5.151}, "cations": {"Dy": {"anions_around": 6.214, "median_bond_angstrom": 2.284}, "Y": {"anions_around": 6.0, "median_bond_angstrom": 2.256}}, "largest_force_left_ev_angstrom": 0.035, "structure_from_learned_potential": {"lattice_angstrom": [[11.488, 0.0, 0.0], [0.0, 11.488, 0.0], [0.0, 0.0, 11.488]], "sites_fractional": [["O", 0.3566, 0.5074, 0.6205], ["Y", 0.6441, 0.0822, 0.1507], ["O", 0.3455, 0.7669, 0.6403], ["O", 0.5948, 0.7094, 0.2089], ["Dy", 0.9177, 0.1705, 0.0079], ["Y", 0.7794, 0.4832, 0.5621], ["O", 0.5409, 0.2187, 0.2267], ["Dy", 0.3714, 0.5735, 0.7973], ["O", 0.5505, 0.615, 0.7221], ["O", 0.5793, 0.9736, 0.2906], ["Dy", 0.3695, 0.1378, 0.8303], ["O", 0.8433, 0.6331, 0.6761], ["Y", 0.7348, 0.6389, 0.3197], ["O", 0.8722, 0.8203, 0.3625], ["O", 0.513, 0.9798, 0.7871], ["Dy", 0.4528, 0.8159, 0.292], ["Dy", 0.886, 0.315, 0.7726], ["Dy", 0.6315, 0.228, 0.5864], ["O", 0.3856, 0.8975, 0.132], ["Dy", 0.9296, 0.7498, 0.5384], ["O", 0.3308, 0.923, 0.4299], ["O", 0.0697, 0.0952, 0.3629], ["Y", 0.0062, 0.705, 0.2324], ["Dy", 0.1774, 0.0359, 0.5154], ["O", 0.5663, 0.803, 0.4824], ["O", 0.2727, 0.2548, 0.9447], ["O", 0.1295, 0.6365, 0.3572], ["O", 0.9482, 0.3499, 0.0936], ["O", 0.0394, 0.0497, 0.0899], ["Y", 0.963, 0.8807, 0.9875], ["Y", 0.9231, 0.003, 0.6961], ["O", 0.5649, 0.0587, 0.5204], ["Dy", 0.5185, 0.573, 0.0733], ["O", 0.7308, 0.4629, 0.2188], ["O", 0.2219, 0.3759, 0.1573], ["O", 0.0772, 0.7898, 0.8571], ["O", 0.2843, 0.9814, 0.9211], ["O", 0.2964, 0.0259, 0.6744], ["O", 0.7553, 0.2342, 0.9073], ["Y", 0.7133, 0.7916, 0.0741], ["Dy", 0.1981, 0.6871, 0.0116], ["Dy", 0.4569, 0.8736, 0.9542], ["Dy", 0.8529, 0.3244, 0.2552], ["O", 0.6294, 0.9596, 0.006], ["O", 0.4951, 0.2878, 0.46], ["O", 0.7488, 0.3165, 0.4441], ["Y", 0.1231, 0.3834, 0.979], ["O", 0.9344, 0.4764, 0.8694], ["Dy", 0.3483, 0.3303, 0.5621], ["Dy", 0.924, 0.2081, 0.4957], ["O", 0.3296, 0.7457, 0.8788], ["O", 0.8373, 0.9188, 0.1259], ["O", 0.8163, 0.1568, 0.1774], ["O", 0.5761, 0.722, 0.9552], ["O", 0.4458, 0.4548, 0.9388], ["O", 0.4751, 0.2593, 0.7109], ["O", 0.0555, 0.5819, 0.0917], ["Dy", 0.7047, 0.6427, 0.8221], ["Dy", 0.4545, 0.9269, 0.6044], ["O", 0.0243, 0.25, 0.879], ["O", 0.2308, 0.4091, 0.4178], ["O", 0.6273, 0.537, 0.4477], ["Dy", 0.4914, 0.6324, 0.5439], ["O", 0.7921, 0.1434, 0.6691], ["O", 0.3076, 0.1446, 0.2063], ["Y", 0.2274, 0.0007, 0.104], ["O", 0.107, 0.8268, 0.1231], ["Dy", 0.2252, 0.7387, 0.4967], ["Y", 0.9299, 0.0078, 0.2639], ["O", 0.3427, 0.6436, 0.1228], ["Y", 0.7063, 0.9389, 0.452], ["O", 0.9451, 0.3843, 0.6], ["O", 0.0033, 0.3311, 0.3653], ["O", 0.8137, 0.8834, 0.6064], ["Dy", 0.8629, 0.5197, 0.0426], ["O", 0.0888, 0.6306, 0.6015], ["O", 0.7033, 0.3801, 0.7044], ["Dy", 0.5861, 0.3824, 0.3257], ["O", 0.3702, 0.6642, 0.3904], ["Dy", 0.0188, 0.6162, 0.7816], ["O", 0.8706, 0.0112, 0.8788], ["O", 0.0901, 0.8702, 0.5849], ["O", 0.6864, 0.5044, 0.9557], ["O", 0.2843, 0.1809, 0.4551], ["O", 0.1834, 0.5426, 0.8715], ["Dy", 0.5955, 0.3519, 0.8662], ["Dy", 0.2282, 0.8669, 0.7686], ["Dy", 0.0606, 0.4861, 0.4731], ["Dy", 0.2851, 0.5319, 0.2666], ["O", 0.4542, 0.4471, 0.2086], ["Dy", 0.1752, 0.2538, 0.3073], ["O", 0.8358, 0.6657, 0.1654], ["O", 0.0393, 0.1246, 0.617], ["O", 0.8232, 0.077, 0.4038], ["O", 0.8897, 0.5823, 0.4287], ["Y", 0.4415, 0.1129, 0.3608], ["Dy", 0.3897, 0.2895, 0.0913], ["O", 0.5211, 0.1856, 0.9561], ["Dy", 0.6741, 0.0654, 0.8553], ["O", 0.8385, 0.7308, 0.9354]]}, "structure_after_r2scan": {"lattice_angstrom": [[11.287, 0.039, 0.059], [0.039, 11.677, -0.469], [0.059, -0.469, 11.511]], "sites_fractional": [["O", 0.3602, 0.512, 0.6236], ["Y", 0.6775, 0.0642, 0.1838], ["O", 0.3465, 0.7748, 0.6372], ["O", 0.5884, 0.6999, 0.2145], ["Dy", 0.9269, 0.183, 0.992], ["Y", 0.7754, 0.4841, 0.5616], ["O", 0.5531, 0.2041, 0.2307], ["Dy", 0.3795, 0.5762, 0.8028], ["O", 0.5565, 0.6224, 0.7228], ["O", 0.5713, 0.9564, 0.2899], ["Dy", 0.3707, 0.1366, 0.826], ["O", 0.8414, 0.6394, 0.6767], ["Y", 0.7289, 0.6366, 0.3266], ["O", 0.8537, 0.7948, 0.375], ["O", 0.5163, 0.9777, 0.7879], ["Dy", 0.439, 0.8054, 0.2885], ["Dy", 0.8885, 0.3214, 0.7616], ["Dy", 0.6323, 0.2302, 0.5828], ["O", 0.3665, 0.8733, 0.1221], ["Dy", 0.9223, 0.7478, 0.5487], ["O", 0.3229, 0.913, 0.4309], ["O", 0.0748, 0.0972, 0.3647], ["Y", 0.999, 0.7096, 0.2357], ["Dy", 0.1799, 0.0386, 0.5186], ["O", 0.568, 0.8008, 0.4813], ["O", 0.277, 0.2522, 0.951], ["O", 0.1223, 0.6353, 0.3568], ["O", 0.9567, 0.3595, 0.0897], ["O", 0.0414, 0.0523, 0.0686], ["Y", 0.9488, 0.883, 0.9792], ["Y", 0.9253, 0.0184, 0.6887], ["O", 0.5633, 0.0598, 0.5175], ["Dy", 0.5182, 0.5631, 0.0778], ["O", 0.7296, 0.4609, 0.2195], ["O", 0.2231, 0.3648, 0.1657], ["O", 0.0776, 0.788, 0.8639], ["O", 0.2926, 0.9848, 0.9199], ["O", 0.2934, 0.0229, 0.6766], ["O", 0.7629, 0.2376, 0.8942], ["Y", 0.7035, 0.786, 0.0868], ["Dy", 0.2015, 0.6975, 0.0213], ["Dy", 0.4597, 0.8696, 0.9504], ["Dy", 0.8624, 0.3354, 0.2515], ["O", 0.6265, 0.9642, 0.0191], ["O", 0.4971, 0.2883, 0.4597], ["O", 0.7511, 0.3153, 0.4378], ["Y", 0.1402, 0.3894, 0.9861], ["O", 0.9037, 0.495, 0.8565], ["Dy", 0.3493, 0.3342, 0.5673], ["Dy", 0.9221, 0.2051, 0.4836], ["O", 0.3241, 0.7482, 0.8775], ["O", 0.8285, 0.9192, 0.1371], ["O", 0.8397, 0.1665, 0.1673], ["O", 0.5688, 0.7131, 0.9641], ["O", 0.4427, 0.4584, 0.9284], ["O", 0.4729, 0.2589, 0.7086], ["O", 0.0573, 0.5879, 0.089], ["Dy", 0.7113, 0.6223, 0.8293], ["Dy", 0.4577, 0.9292, 0.6014], ["O", 0.0312, 0.2703, 0.871], ["O", 0.2366, 0.4092, 0.4214], ["O", 0.624, 0.5348, 0.4499], ["Dy", 0.4883, 0.6386, 0.5489], ["O", 0.8037, 0.1587, 0.6426], ["O", 0.3147, 0.1373, 0.2057], ["Y", 0.2278, 0.9986, 0.0988], ["O", 0.0892, 0.8404, 0.1364], ["Dy", 0.2203, 0.7448, 0.4955], ["Y", 0.9524, 0.0199, 0.2405], ["O", 0.3362, 0.6343, 0.1319], ["Y", 0.7107, 0.931, 0.4457], ["O", 0.9483, 0.3912, 0.5964], ["O", 0.009, 0.3277, 0.3647], ["O", 0.8124, 0.8973, 0.6035], ["Dy", 0.8614, 0.5145, 0.0437], ["O", 0.0902, 0.6408, 0.6052], ["O", 0.7009, 0.3875, 0.7054], ["Dy", 0.5882, 0.3779, 0.326], ["O", 0.3676, 0.6608, 0.3932], ["Dy", 0.0229, 0.6154, 0.784], ["O", 0.8707, 0.0159, 0.874], ["O", 0.0822, 0.8811, 0.5923], ["O", 0.68, 0.4982, 0.9665], ["O", 0.2876, 0.1786, 0.4595], ["O", 0.1831, 0.5446, 0.8755], ["Dy", 0.5938, 0.3483, 0.8634], ["Dy", 0.2259, 0.8666, 0.7702], ["Dy", 0.06, 0.4892, 0.475], ["Dy", 0.2824, 0.5259, 0.2694], ["O", 0.4566, 0.4356, 0.2046], ["Dy", 0.1835, 0.2521, 0.3147], ["O", 0.8284, 0.6633, 0.1662], ["O", 0.0399, 0.1382, 0.6111], ["O", 0.8139, 0.0681, 0.3718], ["O", 0.8858, 0.5709, 0.4309], ["Y", 0.4479, 0.1091, 0.3616], ["Dy", 0.3971, 0.2721, 0.0994], ["O", 0.5229, 0.1911, 0.9469], ["Dy", 0.6664, 0.0657, 0.8754], ["O", 0.8282, 0.7369, 0.9407]]}, "run_times": ["r²SCAN and HSE06 on the channel's crystal in our DFT code (4 atoms): 11 s on 16 vCPUs (Intel Xeon).", "melt, quench and vibrations of the glass with PET-MAD, 6 runs (100 atoms): 1,499 to 1,558 s each on 4 vCPUs (AMD EPYC).", "r²SCAN relaxation of the glass in our DFT code, 6 runs (100 atoms): 156 to 472 s each on 16 vCPUs (Intel Xeon).", "levels of the glass in our DFT code, once with HSE06 and twice with dielectric-dependent PBE0, 6 runs (100 atoms): 427 to 939 s each on 16 vCPUs (Intel Xeon).", "melt and quench of the insulator on the channel with PET-MAD, 10 runs (277 atoms): 1,023 to 1,332 s each on 16 vCPUs (AMD EPYC, Intel Xeon).", "r²SCAN relaxation of the stack in our DFT code, 10 runs (367 atoms): 448 to 1,410 s each on 16 vCPUs (Intel Xeon)."]}